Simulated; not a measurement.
{"material": "amorphous Hf₅₇Y₃₀Al₁₃ oxide", "family": "amorphous high-κ oxides", "design": {"base": "Hf", "second": "Y", "second_percent": 30, "third": "Al", "third_percent": 13, "fourth": null, "fourth_percent": 0, "nitrogen": 0}, "nominal_atomic_percent": {"Al": 4.67, "Hf": 20.47, "O": 64.09, "Y": 10.77}, "method": "The learned potential PET-MAD-S 1.6 cooled 6 melts of about 103 atoms (starting temperature 4200 to 4500 K) at 93 to 99 K/ps, with its pressure corrected to DFT's, to 45% of their starting temperature, and then to 300 K in a few ps. r²SCAN+rVV10 then relaxed each glass's atoms and volume at 0 K. Springs kept the hot anions from pairing. So fast a quench leaves more disorder than a real glass has, and the composition may really crystallise or unmix. VASP then calculated the cells in r²SCAN+rVV10 at one k-point, without spin. A cell counts as relaxed if no force is over 0.15 eV/Å. A learned potential proposes how the ions follow a strain or a field, and directions in which it slides are pinned. That can leave one cell's modulus a fifth too high. The moduli are Voigt's averages, an upper bound. Neighbours are counted within 1.32 times the cation's usual distance to its three nearest anions, and their means are over the cations. The mean bond length averages each kind of bond's median. The formation energy is from the elements' crystals and molecules, whose runs had their own cutoff and k-meshes, with no correction. The electrons' responses are plain r²SCAN's. The spectrum is of independent electrons on a finer mesh, with the empty bands raised by HSE06's shift. Tauc's line is fitted where α is 30,000 to 200,000 per cm, and no gap is given where it ends well below the cells' lowest transitions. The index is at 633 nm, from ε∞ in a finite field, with that spectrum's dispersion.", "check_against_measurements": {"summary": "Against measurements on dense films and bulk glasses of oxides and oxynitrides, this method's mean error, and its root-mean-square error in a change, were: density 1% low and 5% (45 cases); Young's modulus 18% low and 21% (29 cases); index 1% high and 3% (34 cases); dielectric constant κ 3% low and 37% (76 cases); Tauc gap 13% low and 23% (31 cases, and 1 with no value). Over amorphous materials of all sorts, they were 1% high and 2% for 50 bond lengths, and 1% high and 13% for 53 coordination numbers. No formation energy or thermal conductivity was compared.", "properties": {"density": {"bar": "met", "least_change_taken_as_resolved": "12%"}, "Young's modulus": {"bar": "missed, with an error in a change of 21% (23% among films), against a bar of 11% and 64% for predicting no change", "least_change_taken_as_resolved": "26%"}, "refractive index": {"bar": "missed, with an error in a change of 4.1% among films, against a bar of 3.5% and 19% for predicting no change", "least_change_taken_as_resolved": "7%"}, "dielectric constant κ": {"bar": "missed, with an error in a change of 37% (45% among films), against a bar of 15% and 90% for predicting no change", "least_change_taken_as_resolved": "57%"}, "Tauc gap": {"bar": "missed, with an error in a change of 23%, against a bar of 9% and 39% for predicting no change", "least_change_taken_as_resolved": "26%"}, "mean bond length": {"bar": "missed, with an error in a change of 2.7% among films, against a bar of 2% and 22% for predicting no change", "least_change_taken_as_resolved": "4%"}, "mean coordination number": {"bar": "missed, with an error in a change of 13% (15% among films), against a bar of 10% and 69% for predicting no change", "least_change_taken_as_resolved": "17%"}}}, "density_g_per_cm3": {"mean": 7.478, "standard_error": 0.101, "cells": 6}, "youngs_modulus_gpa": {"mean": 129.403, "standard_error": 8.409, "cells": 6}, "refractive_index": {"mean": 2.008, "standard_error": 0.017, "cells": 4}, "static_dielectric_constant": {"mean": 17.898, "standard_error": 0.869, "cells": 4}, "tauc_gap_ev": {"mean": 5.509, "standard_error": 0.041, "cells": 4}, "mean_coordination": {"mean": 6.122, "standard_error": 0.087, "cells": 6}, "mean_bond_length_angstrom": {"mean": 2.143, "standard_error": 0.006, "cells": 6}, "formation_energy_ev_per_atom": {"mean": -3.715, "standard_error": 0.009, "cells": 6}, "reuss_lower_bound_on_youngs_modulus_gpa": 108.519, "neighbours": {"Al": {"O": {"number": 4.414, "median_distance_angstrom": 1.784}}, "Hf": {"O": {"number": 6.19, "median_distance_angstrom": 2.094}}, "O": {"Al": {"number": 0.323, "median_distance_angstrom": 1.784}, "Hf": {"number": 1.97, "median_distance_angstrom": 2.094}, "Y": {"number": 1.139, "median_distance_angstrom": 2.33}}, "Y": {"O": {"number": 6.731, "median_distance_angstrom": 2.33}}}, "spectrum": {"note": "Near and below the gap it includes the defect states that so fast a quench leaves.", "photon_energy_ev": [4.5, 5.0, 5.5, 6.0, 6.5, 7.0, 7.5, 8.0, 8.5], "epsilon_2": [0.0, 0.0, 0.035, 0.287, 0.998, 2.205, 3.518, 4.543, 4.856]}, "notes_on_the_results": {"remarks": ["HSE06's highest filled and lowest empty levels at Γ, which may be a defect's, lie 5.19, 5.55, 5.46, 5.36 eV apart in the cells. It puts the six levels on each side of the gap 1.10 eV further apart, on average, than r²SCAN does.", "Tauc's line is fitted to the cells' mean r²SCAN spectrum of independent electrons, raised by that much, where α is 30,000 to 200,000 cm⁻¹. α first reaches 10,000 cm⁻¹ at 5.70 eV and 100,000 cm⁻¹ at 6.40 eV.", "The cells' own indices are 1.968, 2.001, 2.012, 2.050, and those cells' mean density is 7.479 g/cm³."]}, "run_times": ["melt and quench on the learned potential PET-MAD-S 1.6 (with VASP's single points, to correct its pressure), 6 runs (103 atoms): 6,319 to 9,198 s each on 4 vCPUs (AMD EPYC).", "r²SCAN+rVV10 relaxation in VASP, 6 runs (103 atoms): 418 to 2,037 s each on 16 vCPUs (AMD EPYC, Intel Xeon).", "r²SCAN response to a field in VASP, 4 runs (103 atoms): 1,586 to 1,818 s each on 16 vCPUs (AMD EPYC, Intel Xeon).", "r²SCAN+rVV10 force constants in VASP, 4 runs (103 atoms): 620 to 726 s each on 16 vCPUs (AMD EPYC).", "r²SCAN+rVV10 elastic constants in VASP, 6 runs (103 atoms): 1,019 to 1,832 s each on 16 vCPUs (AMD EPYC, Intel Xeon).", "HSE06 levels in VASP, 4 runs (103 atoms): 204 to 404 s each on 16 vCPUs (AMD EPYC, Intel Xeon).", "r²SCAN optical spectrum in VASP, 4 runs (103 atoms): 539 to 993 s each on 16 vCPUs (AMD EPYC)."]}